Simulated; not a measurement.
{"series": "On fluorides and fluorinated surfaces, a metal atom takes 4 acac in exchange for the surface's halide", "what_changes": "the surface", "about": "These values are gathered from the members' own records, and the series may have further members that aren't given here. A pair of members is compared in the methods that have both. The methods disagree on it if two put it in opposite orders, each by more than any stated margin, and it's otherwise too close to tell if one is within that margin. Signs are counted likewise. A percentage is null where the mean size is within the margin. Agreement between methods doesn't show that they're right.", "quantities": [{"quantity": "the energy to take up the last ligand from its acid, in eV", "methods_and_checks": ["A model of a step in thermal atomic layer etching. Materials and reagents are varied systematically, so this pair needn't be a known or workable etch. Each value is the energy of its equation's right side less the left, so a large positive one is a very unfavourable step. What isn't in square brackets is a gas. Each gas is the one written molecule, though some would condense or form dimers, as those of Al and Ga do strongly. Plane-wave PAW DFT, with no zero-point terms. Learned potentials proposed the structures, r²SCAN+rVV10 converged them, and any other method is a single point on those. RPBE has no dispersion term, so can put a state that dispersion binds, as it does a large adsorbed molecule, far too high. This sort missed our check against the temperatures at which chlorosilanes and TiCl₄ begin to etch fluoride powders, which tests only an order. Over 17 cases, the energy of an atom's whole removal from one flat face in r²SCAN+rVV10 put 28 of 38 like pairs (74%) in the measured order, where the mark was 75% and chance gives 50%. Those cases rest on seven slabs, and no other ligand or sort of surface was tested. With two or more ligands on the atom, one search alone can miss a far lower form. "], "members": [{"member": "HfF₄(-111)", "note": "[Hf with 3 acac] + Hacac → [Hf with 4 acac] + HF. With 4 acac, 1 of the surface's own F has gone to a new site, and that state's energy includes this, on which the methods can differ much. acac is acetylacetonate. By a learned potential, the surface with 4 acac on its Hf atom and 4 F fewer is metastable by about 0.7 eV. This slab ends otherwise than ZrF₄'s of the same face, with two terminal F on the site for one, so their difference isn't the element's. Its own record lists a doubt.", "r²SCAN+rVV10": 0.54, "HSE06-D3(BJ)": 0.69, "RPBE": 2.16, "ωB97M-V": 0.35}, {"member": "HfF₄(100)", "note": "[Hf with 3 acac] + Hacac → [Hf with 4 acac] + HF. With 4 acac, the Hf atom has moved 2.8 Å from its site, and is already partly removed. acac is acetylacetonate. By a learned potential, the surface with 4 acac on its Hf atom and 4 F fewer is metastable by about 1.5 eV. Its own record lists a doubt.", "r²SCAN+rVV10": 0.9, "HSE06-D3(BJ)": 0.95, "rev-vdW-DF2": 0.74, "RPBE": 1.5, "ωB97M-V": 0.71}, {"member": "HfF₄(100) with one added HfF₄ unit", "note": "[Hf with 3 acac] + Hacac → [Hf with 4 acac] + HF. It starts from a rebuilt surface, 0.09 eV below the prepared one in r²SCAN+rVV10, in which the Hf atom has 6 F as neighbours. HSE06-D3(BJ), rev-vdW-DF2 and above all RPBE put the prepared surface below the rebuilt one, which shifts their values wherever only one side is rebuilt. With 4 acac, the Hf atom has moved 2.2 Å from its place in the rebuilt surface, and is already partly removed. acac is acetylacetonate. By a learned potential, the surface with 3 acac on its Hf atom and 3 F fewer is metastable by about 0.3 eV. Its own record lists a doubt.", "r²SCAN+rVV10": 0.46, "HSE06-D3(BJ)": 0.48, "rev-vdW-DF2": 0.5}, {"member": "SnF₄(001)", "note": "[Sn with 3 acac] + Hacac → [Sn with 4 acac] + HF. With 3 acac, the Sn atom has moved 4.6 Å from its site, and is already partly removed. On the surface SnC₂₀H₂₈O₈ is held as a cation, with a Bader charge of +0.8. With 4 acac, the Sn atom has moved 4.7 Å from its site, and is already partly removed. acac is acetylacetonate. By a learned potential, the surface with 3 acac on its Sn atom and 3 F fewer is metastable by about 0.8 eV. Its own record lists a doubt.", "r²SCAN+rVV10": -0.03, "HSE06-D3(BJ)": 0.1, "rev-vdW-DF2": 0.02, "RPBE": 1.43, "ωB97M-V": -0.2}, {"member": "amorphous HfF₄", "note": "[Hf with 3 acac] + Hacac → [Hf with 4 acac] + HF. With 3 acac, 2 of the surface's own F have gone to new sites, and that state's energy includes this, on which the methods can differ much. With 4 acac, the Hf atom has moved 3.8 Å from its site, and is already partly removed. acac is acetylacetonate. By a learned potential, the surface with 3 acac on its Hf atom and 3 F fewer is metastable by about 0.4 eV. Its own record lists a doubt.", "r²SCAN+rVV10": 0.77, "HSE06-D3(BJ)": 0.66, "rev-vdW-DF2": 0.64, "RPBE": 0.97}, {"member": "amorphous HfOF₂", "note": "[Hf with 3 acac] + Hacac → [Hf with 4 acac] + HF. It starts from a rebuilt surface, 0.24 eV below the prepared one in r²SCAN+rVV10, in which the Hf atom has moved 2.1 Å and has 6 F and 1 O as neighbours. With 3 acac, the Hf atom has moved 2.0 Å from its place in the rebuilt surface. With 4 acac, the Hf atom has moved 2.7 Å from its place in the rebuilt surface. acac is acetylacetonate. By a learned potential, the surface with 4 acac on its Hf atom and 4 F fewer is metastable by about 0.5 eV. Its own record lists a doubt.", "r²SCAN+rVV10": 0.68, "HSE06-D3(BJ)": 0.77, "RPBE": 2.52, "ωB97M-V": 0.63}, {"member": "amorphous HfO₂ with 6.7 F per nm²", "note": "[Hf with 3 acac] + Hacac → [Hf with 4 acac] + HF. It starts from a rebuilt surface, 0.21 eV below the prepared one in r²SCAN+rVV10, in which the Hf atom has 5 F and 1 O as neighbours. An O and an F beside that atom have traded sites. With 3 acac, 1 of the surface's own O has changed site. That state's energy includes this, on which the methods can differ much. With 4 acac, 1 of the surface's own O has changed site. That state's energy includes this, on which the methods can differ much. acac is acetylacetonate. The whole face can rebuild to a lower form. Its own record lists a doubt.", "HSE06-D3(BJ)": 0.67, "rev-vdW-DF2": 0.88, "RPBE": 2.29, "ωB97M-V": 0.51}, {"member": "amorphous ZrF₄", "note": "No reliable value was found."}, {"member": "fluorinated anatase TiO₂(101), with 10.3 F per nm²", "note": "[Ti with 3 acac] + Hacac → [Ti with 4 acac] + HF. With 3 acac, 1 of the surface's own O has changed site. That state's energy includes this, on which the methods can differ much. With 3 acac, the Ti atom has moved 2.8 Å from its site, and is already partly removed. With 4 acac, 1 of the surface's own O has changed site. That state's energy includes this, on which the methods can differ much. With 4 acac, the Ti atom has moved 3.0 Å from its site, and is already partly removed. acac is acetylacetonate. Its own record lists a doubt.", "HSE06-D3(BJ)": 0.7, "rev-vdW-DF2": 0.74, "RPBE": 2.36, "ωB97M-V": 0.49}, {"member": "fluorinated monoclinic HfO₂(-111), with 18.3 F per nm²", "note": "[Hf with 3 acac] + Hacac → [Hf with 4 acac] + HF. It starts from a rebuilt surface, 1.19 eV below the prepared one in r²SCAN+rVV10, in which the Hf atom has already come out onto the surface, 6.3 Å from its site, and has 6 F as neighbours. An O and an F have also traded sites 8 Å from that atom, which gives 0.2 eV of that gain. With 3 acac, 1 of the surface's own O has changed site. That state's energy includes this, on which the methods can differ much. With 3 acac, the Hf atom has moved 6.4 Å from its place in the rebuilt surface. With 4 acac, 1 of the surface's own O has changed site. That state's energy includes this, on which the methods can differ much. With 4 acac, the Hf atom has moved 6.4 Å from its place in the rebuilt surface. acac is acetylacetonate. By a learned potential, the surface with 4 acac on its Hf atom and 4 F fewer is metastable by about 0.4 eV. The whole face can rebuild to a lower form. Its own record lists a doubt.", "r²SCAN+rVV10": 0.69, "HSE06-D3(BJ)": 0.71, "RPBE": 2.21, "ωB97M-V": 0.48}, {"member": "fluorinated monoclinic ZrO₂(-111), with 18.0 F per nm²", "note": "[Zr with 3 acac] + Hacac → [Zr with 4 acac] + HF. It starts from a rebuilt surface, 0.85 eV below the prepared one in r²SCAN+rVV10, in which the Zr atom has already come out onto the surface, 6.4 Å from its site, and has 6 F as neighbours. An O and an F have also traded sites 8 Å from that atom, which gives 0.2 eV of that gain. With 3 acac, 1 of the surface's own O has changed site. That state's energy includes this, on which the methods can differ much. With 3 acac, the Zr atom has moved 6.5 Å from its place in the rebuilt surface. With 4 acac, 1 of the surface's own O has changed site. That state's energy includes this, on which the methods can differ much. With 4 acac, the Zr atom has moved 6.4 Å from its place in the rebuilt surface. acac is acetylacetonate. By a learned potential, the surface with 4 acac on its Zr atom and 4 F fewer is metastable by about 0.5 eV. The whole face can rebuild to a lower form. Its own record lists a doubt.", "r²SCAN+rVV10": 0.65, "HSE06-D3(BJ)": 0.68, "RPBE": 2.14, "ωB97M-V": 0.48}, {"member": "fluorinated rutile SnO₂(110), with 9.3 F per nm²", "note": "[Sn with 3 acac] + Hacac → [Sn with 4 acac] + HF. With 3 acac, 2 of the surface's own O have changed site. That state's energy includes this, on which the methods can differ much. With 3 acac, the Sn atom has moved 6.3 Å from its site, and is already partly removed. With 4 acac, 2 of the surface's own O have changed site. That state's energy includes this, on which the methods can differ much. With 4 acac, the Sn atom has moved 6.3 Å from its site, and is already partly removed. acac is acetylacetonate. By a learned potential, the surface with 3 acac on its Sn atom and 3 F fewer is metastable by about 0.4 eV. Its own record lists a doubt.", "r²SCAN+rVV10": 0.87, "HSE06-D3(BJ)": 0.77, "rev-vdW-DF2": 0.95}, {"member": "β-ZrF₄(-111)", "note": "[Zr with 3 acac] + Hacac → [Zr with 4 acac] + HF. With 3 acac, the Zr atom has moved 3.1 Å from its site, and is already partly removed. With 4 acac, the Zr atom has moved 2.6 Å from its site, and is already partly removed. acac is acetylacetonate. By a learned potential, the surface with 4 acac on its Zr atom and 4 F fewer is metastable by about 0.5 eV.", "r²SCAN+rVV10": 0.46, "HSE06-D3(BJ)": 0.54, "rev-vdW-DF2": 0.63, "RPBE": 2.27, "ωB97M-V": 0.28}, {"member": "β-ZrF₄(100)", "note": "[Zr with 3 acac] + Hacac → [Zr with 4 acac] + HF. With 4 acac, the Zr atom has moved 2.8 Å from its site, and is already partly removed. acac is acetylacetonate. By a learned potential, the surface with 4 acac on its Zr atom and 4 F fewer is metastable by about 1.0 eV. Its own record lists a doubt.", "rev-vdW-DF2": 0.63, "RPBE": 1.35, "ωB97M-V": 0.64}, {"member": "β-ZrF₄(100) with one added ZrF₄ unit", "note": "[Zr with 3 acac] + Hacac → [Zr with 4 acac] + HF. It starts from a rebuilt surface, 0.06 eV below the prepared one in r²SCAN+rVV10, in which the Zr atom has 6 F as neighbours. HSE06-D3(BJ), rev-vdW-DF2 and above all RPBE put the prepared surface below the rebuilt one, which shifts their values wherever only one side is rebuilt. With 4 acac, the Zr atom has moved 2.2 Å from its place in the rebuilt surface, and is already partly removed. acac is acetylacetonate. By a learned potential, the surface with 3 acac on its Zr atom and 3 F fewer is metastable by about 0.3 eV. Its own record lists a doubt.", "r²SCAN+rVV10": 0.41, "HSE06-D3(BJ)": 0.46, "rev-vdW-DF2": 0.46}]}, {"quantity": "the energy for the atom to leave with its ligands, in eV", "methods_and_checks": ["A model of a step in thermal atomic layer etching. Materials and reagents are varied systematically, so this pair needn't be a known or workable etch. Each value is the energy of its equation's right side less the left, so a large positive one is a very unfavourable step. What isn't in square brackets is a gas. Each gas is the one written molecule, though some would condense or form dimers, as those of Al and Ga do strongly. Plane-wave PAW DFT, with no zero-point terms. Learned potentials proposed the structures, r²SCAN+rVV10 converged them, and any other method is a single point on those. RPBE has no dispersion term, so can put a state that dispersion binds, as it does a large adsorbed molecule, far too high. This sort missed our check against the temperatures at which chlorosilanes and TiCl₄ begin to etch fluoride powders, which tests only an order. Over 17 cases, the energy of an atom's whole removal from one flat face in r²SCAN+rVV10 put 28 of 38 like pairs (74%) in the measured order, where the mark was 75% and chance gives 50%. Those cases rest on seven slabs, and no other ligand or sort of surface was tested. With two or more ligands on the atom, one search alone can miss a far lower form. "], "members": [{"member": "HfF₄(-111)", "note": "[Hf with 4 acac] → [vacancy] + Hf(acac)₄. With 4 acac, 1 of the surface's own F has gone to a new site, and that state's energy includes this, on which the methods can differ much. By a learned potential, the surface with 4 acac on its Hf atom and 4 F fewer is metastable by about 0.7 eV. This slab ends otherwise than ZrF₄'s of the same face, with two terminal F on the site for one, so their difference isn't the element's. Its own record lists a doubt.", "r²SCAN+rVV10": 3.48, "HSE06-D3(BJ)": 3.11, "rev-vdW-DF2": 2.41, "RPBE": -2.06, "ωB97M-V": 3.52}, {"member": "HfF₄(100)", "note": "[Hf with 4 acac] → [vacancy] + Hf(acac)₄. With 4 acac, the Hf atom has moved 2.8 Å from its site, and is already partly removed. By a learned potential, the surface with 4 acac on its Hf atom and 4 F fewer is metastable by about 1.5 eV. Its own record lists a doubt.", "r²SCAN+rVV10": 4.19, "HSE06-D3(BJ)": 3.71, "rev-vdW-DF2": 3.04, "RPBE": -1.68, "ωB97M-V": 4.43}, {"member": "HfF₄(100) with one added HfF₄ unit", "note": "[Hf with 4 acac] → [vacancy] + Hf(acac)₄. It starts from a rebuilt surface, 0.09 eV below the prepared one in r²SCAN+rVV10, in which the Hf atom has 6 F as neighbours. HSE06-D3(BJ), rev-vdW-DF2 and above all RPBE put the prepared surface below the rebuilt one, which shifts their values wherever only one side is rebuilt. With 4 acac, the Hf atom has moved 2.2 Å from its place in the rebuilt surface, and is already partly removed. Its own record lists a doubt.", "r²SCAN+rVV10": 3.51, "HSE06-D3(BJ)": 3.26, "rev-vdW-DF2": 2.67, "ωB97M-V": 3.65}, {"member": "SnF₄(001)", "note": "[Sn with 4 acac] → [vacancy] + Sn(acac)₄. On the surface SnC₂₀H₂₈O₈ is held as a cation, with a Bader charge of +0.8. With 4 acac, the Sn atom has moved 4.7 Å from its site, and is already partly removed. Its own record lists a doubt.", "r²SCAN+rVV10": 4.77, "HSE06-D3(BJ)": 4.54, "rev-vdW-DF2": 4.08, "RPBE": 1.25, "ωB97M-V": 4.81}, {"member": "amorphous HfF₄", "note": "[Hf with 4 acac] → [vacancy] + Hf(acac)₄. With 4 acac, the Hf atom has moved 3.8 Å from its site, and is already partly removed. Its own record lists a doubt.", "r²SCAN+rVV10": 2.98, "HSE06-D3(BJ)": 2.92, "rev-vdW-DF2": 2.28, "ωB97M-V": 3.08}, {"member": "amorphous HfOF₂", "note": "[Hf with 4 acac] → [vacancy] + Hf(acac)₄. It starts from a rebuilt surface, 0.24 eV below the prepared one in r²SCAN+rVV10, in which the Hf atom has moved 2.1 Å and has 6 F and 1 O as neighbours. With 4 acac, the Hf atom has moved 2.7 Å from its place in the rebuilt surface. By a learned potential, the surface with 4 acac on its Hf atom and 4 F fewer is metastable by about 0.5 eV. Its own record lists a doubt.", "r²SCAN+rVV10": 3.4, "HSE06-D3(BJ)": 3.05, "rev-vdW-DF2": 2.35, "RPBE": -2.57, "ωB97M-V": 3.57}, {"member": "amorphous HfO₂ with 6.7 F per nm²", "note": "[Hf with 4 acac] → [vacancy] + Hf(acac)₄. It starts from a rebuilt surface, 0.21 eV below the prepared one in r²SCAN+rVV10, in which the Hf atom has 5 F and 1 O as neighbours. An O and an F beside that atom have traded sites. With 4 acac, 1 of the surface's own O has changed site. That state's energy includes this, on which the methods can differ much. Around the vacancy, 1 of the surface's own O has changed site. That state's energy includes this, on which the methods can differ much. The whole face can rebuild to a lower form. Its own record lists a doubt.", "r²SCAN+rVV10": 4.64, "HSE06-D3(BJ)": 4.85, "rev-vdW-DF2": 3.64, "RPBE": -0.81, "ωB97M-V": 5.09}, {"member": "amorphous ZrF₄", "note": "No reliable value was found."}, {"member": "fluorinated anatase TiO₂(101), with 10.3 F per nm²", "note": "[Ti with 4 acac] → [vacancy] + Ti(acac)₄. With 4 acac, 1 of the surface's own O has changed site. That state's energy includes this, on which the methods can differ much. With 4 acac, the Ti atom has moved 3.0 Å from its site, and is already partly removed. Around the vacancy, 1 of the surface's own O has changed site. That state's energy includes this, on which the methods can differ much. Its own record lists a doubt.", "r²SCAN+rVV10": 3.67, "HSE06-D3(BJ)": 4.0, "rev-vdW-DF2": 2.96, "ωB97M-V": 3.89}, {"member": "fluorinated monoclinic HfO₂(-111), with 18.3 F per nm²", "note": "[Hf with 4 acac] → [vacancy] + Hf(acac)₄. It starts from a rebuilt surface, 1.19 eV below the prepared one in r²SCAN+rVV10, in which the Hf atom has already come out onto the surface, 6.3 Å from its site, and has 6 F as neighbours. An O and an F have also traded sites 8 Å from that atom, which gives 0.2 eV of that gain. With 4 acac, 1 of the surface's own O has changed site. That state's energy includes this, on which the methods can differ much. With 4 acac, the Hf atom has moved 6.4 Å from its place in the rebuilt surface. By a learned potential, the surface with 4 acac on its Hf atom and 4 F fewer is metastable by about 0.4 eV. The whole face can rebuild to a lower form. Its own record lists a doubt.", "r²SCAN+rVV10": 3.72, "HSE06-D3(BJ)": 3.78, "rev-vdW-DF2": 2.81, "RPBE": -1.39, "ωB97M-V": 3.95}, {"member": "fluorinated monoclinic ZrO₂(-111), with 18.0 F per nm²", "note": "[Zr with 4 acac] → [vacancy] + Zr(acac)₄. It starts from a rebuilt surface, 0.85 eV below the prepared one in r²SCAN+rVV10, in which the Zr atom has already come out onto the surface, 6.4 Å from its site, and has 6 F as neighbours. An O and an F have also traded sites 8 Å from that atom, which gives 0.2 eV of that gain. With 4 acac, 1 of the surface's own O has changed site. That state's energy includes this, on which the methods can differ much. With 4 acac, the Zr atom has moved 6.4 Å from its place in the rebuilt surface. By a learned potential, the surface with 4 acac on its Zr atom and 4 F fewer is metastable by about 0.5 eV. The whole face can rebuild to a lower form. Its own record lists a doubt.", "r²SCAN+rVV10": 3.55, "HSE06-D3(BJ)": 3.76, "rev-vdW-DF2": 2.79, "ωB97M-V": 3.82}, {"member": "fluorinated rutile SnO₂(110), with 9.3 F per nm²", "note": "[Sn with 4 acac] → [vacancy] + Sn(acac)₄. With 4 acac, 2 of the surface's own O have changed site. That state's energy includes this, on which the methods can differ much. With 4 acac, the Sn atom has moved 6.3 Å from its site, and is already partly removed. Its own record lists a doubt.", "r²SCAN+rVV10": 4.55, "HSE06-D3(BJ)": 4.79, "rev-vdW-DF2": 3.52}, {"member": "β-ZrF₄(-111)", "note": "[Zr with 4 acac] → [vacancy] + Zr(acac)₄. With 4 acac, the Zr atom has moved 2.6 Å from its site, and is already partly removed. By a learned potential, the surface with 4 acac on its Zr atom and 4 F fewer is metastable by about 0.5 eV.", "r²SCAN+rVV10": 2.67, "HSE06-D3(BJ)": 2.46, "rev-vdW-DF2": 1.91, "RPBE": -1.88, "ωB97M-V": 2.77}, {"member": "β-ZrF₄(100)", "note": "[Zr with 4 acac] → [vacancy] + Zr(acac)₄. With 4 acac, the Zr atom has moved 2.8 Å from its site, and is already partly removed. By a learned potential, the surface with 4 acac on its Zr atom and 4 F fewer is metastable by about 1.0 eV. Its own record lists a doubt.", "r²SCAN+rVV10": 3.94, "HSE06-D3(BJ)": 3.55, "rev-vdW-DF2": 2.89, "RPBE": -1.77, "ωB97M-V": 4.15}, {"member": "β-ZrF₄(100) with one added ZrF₄ unit", "note": "[Zr with 4 acac] → [vacancy] + Zr(acac)₄. It starts from a rebuilt surface, 0.06 eV below the prepared one in r²SCAN+rVV10, in which the Zr atom has 6 F as neighbours. HSE06-D3(BJ), rev-vdW-DF2 and above all RPBE put the prepared surface below the rebuilt one, which shifts their values wherever only one side is rebuilt. With 4 acac, the Zr atom has moved 2.2 Å from its place in the rebuilt surface, and is already partly removed. Its own record lists a doubt.", "r²SCAN+rVV10": 3.28, "HSE06-D3(BJ)": 3.09, "rev-vdW-DF2": 2.51, "ωB97M-V": 3.39}]}, {"quantity": "the energy of the whole removal from this site, in eV", "methods_and_checks": ["A model of a step in thermal atomic layer etching. Materials and reagents are varied systematically, so this pair needn't be a known or workable etch. Each value is the energy of its equation's right side less the left, so a large positive one is a very unfavourable step. What isn't in square brackets is a gas. Each gas is the one written molecule, though some would condense or form dimers, as those of Al and Ga do strongly. Plane-wave PAW DFT, with no zero-point terms. Learned potentials proposed the structures, r²SCAN+rVV10 converged them, and any other method is a single point on those. RPBE has no dispersion term, so can put a state that dispersion binds, as it does a large adsorbed molecule, far too high. This sort missed our check against the temperatures at which chlorosilanes and TiCl₄ begin to etch fluoride powders, which tests only an order. Over 17 cases, the energy of an atom's whole removal from one flat face in r²SCAN+rVV10 put 28 of 38 like pairs (74%) in the measured order, where the mark was 75% and chance gives 50%. Those cases rest on seven slabs, and no other ligand or sort of surface was tested. With two or more ligands on the atom, one search alone can miss a far lower form. "], "members": [{"member": "HfF₄(-111)", "note": "[surface] + 4 Hacac → [vacancy] + Hf(acac)₄ + 4 HF. This slab ends otherwise than ZrF₄'s of the same face, with two terminal F on the site for one, so their difference isn't the element's. Its own record lists a doubt.", "r²SCAN+rVV10": 2.92, "HSE06-D3(BJ)": 2.85, "rev-vdW-DF2": 2.7, "RPBE": 3.05, "ωB97M-V": 2.51}, {"member": "HfF₄(100)", "note": "[surface] + 4 Hacac → [vacancy] + Hf(acac)₄ + 4 HF. Its own record lists a doubt.", "r²SCAN+rVV10": 3.6, "HSE06-D3(BJ)": 3.29, "rev-vdW-DF2": 3.04, "RPBE": 2.69, "ωB97M-V": 3.24}, {"member": "HfF₄(100) with one added HfF₄ unit", "note": "[surface] + 4 Hacac → [vacancy] + Hf(acac)₄ + 4 HF. It starts from a rebuilt surface, 0.09 eV below the prepared one in r²SCAN+rVV10, in which the Hf atom has 6 F as neighbours. HSE06-D3(BJ), rev-vdW-DF2 and above all RPBE put the prepared surface below the rebuilt one, which shifts their values wherever only one side is rebuilt. Its own record lists a doubt.", "r²SCAN+rVV10": 2.17, "HSE06-D3(BJ)": 1.67, "rev-vdW-DF2": 1.62, "ωB97M-V": 1.82}, {"member": "SnF₄(001)", "note": "[surface] + 4 Hacac → [vacancy] + Sn(acac)₄ + 4 HF. Its own record lists a doubt.", "r²SCAN+rVV10": 4.79, "HSE06-D3(BJ)": 4.52, "rev-vdW-DF2": 3.87, "RPBE": 3.62, "ωB97M-V": 4.35}, {"member": "amorphous HfF₄", "note": "[surface] + 4 Hacac → [vacancy] + Hf(acac)₄ + 4 HF. Its own record lists a doubt.", "r²SCAN+rVV10": 2.95, "HSE06-D3(BJ)": 2.78, "rev-vdW-DF2": 2.58, "RPBE": 2.6, "ωB97M-V": 2.61}, {"member": "amorphous HfOF₂", "note": "[surface] + 4 Hacac → [vacancy] + Hf(acac)₄ + 4 HF. It starts from a rebuilt surface, 0.24 eV below the prepared one in r²SCAN+rVV10, in which the Hf atom has moved 2.1 Å and has 6 F and 1 O as neighbours. Its own record lists a doubt.", "r²SCAN+rVV10": 3.15, "HSE06-D3(BJ)": 2.7, "rev-vdW-DF2": 2.6, "ωB97M-V": 2.84}, {"member": "amorphous HfO₂ with 6.7 F per nm²", "note": "[surface] + 4 Hacac → [vacancy] + Hf(acac)₄ + 4 HF. It starts from a rebuilt surface, 0.21 eV below the prepared one in r²SCAN+rVV10, in which the Hf atom has 5 F and 1 O as neighbours. An O and an F beside that atom have traded sites. Around the vacancy, 1 of the surface's own O has changed site. That state's energy includes this, on which the methods can differ much. The whole face can rebuild to a lower form. Its own record lists a doubt.", "r²SCAN+rVV10": 4.48, "HSE06-D3(BJ)": 4.33, "rev-vdW-DF2": 3.98, "RPBE": 3.86, "ωB97M-V": 4.22}, {"member": "amorphous ZrF₄", "note": "[surface] + 4 Hacac → [vacancy] + Zr(acac)₄ + 4 HF. Its own record lists a doubt.", "r²SCAN+rVV10": 3.04, "HSE06-D3(BJ)": 2.91, "rev-vdW-DF2": 2.83, "ωB97M-V": 2.71}, {"member": "fluorinated anatase TiO₂(101), with 10.3 F per nm²", "note": "[surface] + 4 Hacac → [vacancy] + Ti(acac)₄ + 4 HF. Around the vacancy, 1 of the surface's own O has changed site. That state's energy includes this, on which the methods can differ much. Its own record lists a doubt.", "r²SCAN+rVV10": 4.97, "HSE06-D3(BJ)": 5.21, "rev-vdW-DF2": 4.5, "RPBE": 4.38, "ωB97M-V": 4.88}, {"member": "fluorinated monoclinic HfO₂(-111), with 18.3 F per nm²", "note": "[surface] + 4 Hacac → [vacancy] + Hf(acac)₄ + 4 HF. It starts from a rebuilt surface, 1.19 eV below the prepared one in r²SCAN+rVV10, in which the Hf atom has already come out onto the surface, 6.3 Å from its site, and has 6 F as neighbours. An O and an F have also traded sites 8 Å from that atom, which gives 0.2 eV of that gain. The whole face can rebuild to a lower form. Its own record lists a doubt.", "r²SCAN+rVV10": 2.73, "HSE06-D3(BJ)": 2.65, "rev-vdW-DF2": 2.54, "RPBE": 2.91, "ωB97M-V": 2.42}, {"member": "fluorinated monoclinic ZrO₂(-111), with 18.0 F per nm²", "note": "[surface] + 4 Hacac → [vacancy] + Zr(acac)₄ + 4 HF. It starts from a rebuilt surface, 0.85 eV below the prepared one in r²SCAN+rVV10, in which the Zr atom has already come out onto the surface, 6.4 Å from its site, and has 6 F as neighbours. An O and an F have also traded sites 8 Å from that atom, which gives 0.2 eV of that gain. The whole face can rebuild to a lower form. Its own record lists a doubt.", "r²SCAN+rVV10": 2.73, "HSE06-D3(BJ)": 2.64, "rev-vdW-DF2": 2.54, "RPBE": 2.87, "ωB97M-V": 2.44}, {"member": "fluorinated rutile SnO₂(110), with 9.3 F per nm²", "note": "[surface] + 4 Hacac → [vacancy] + Sn(acac)₄ + 4 HF. Its own record lists a doubt.", "r²SCAN+rVV10": 6.19, "HSE06-D3(BJ)": 6.22, "rev-vdW-DF2": 5.28, "RPBE": 4.82, "ωB97M-V": 6.04}, {"member": "β-ZrF₄(-111)", "note": "[surface] + 4 Hacac → [vacancy] + Zr(acac)₄ + 4 HF.", "r²SCAN+rVV10": 2.81, "HSE06-D3(BJ)": 2.59, "rev-vdW-DF2": 2.46, "RPBE": 2.5, "ωB97M-V": 2.47}, {"member": "β-ZrF₄(100)", "note": "[surface] + 4 Hacac → [vacancy] + Zr(acac)₄ + 4 HF. Its own record lists a doubt.", "r²SCAN+rVV10": 3.52, "HSE06-D3(BJ)": 3.27, "rev-vdW-DF2": 3.0, "RPBE": 2.63, "ωB97M-V": 3.22}, {"member": "β-ZrF₄(100) with one added ZrF₄ unit", "note": "[surface] + 4 Hacac → [vacancy] + Zr(acac)₄ + 4 HF. It starts from a rebuilt surface, 0.06 eV below the prepared one in r²SCAN+rVV10, in which the Zr atom has 6 F as neighbours. HSE06-D3(BJ), rev-vdW-DF2 and above all RPBE put the prepared surface below the rebuilt one, which shifts their values wherever only one side is rebuilt. Its own record lists a doubt.", "r²SCAN+rVV10": 2.17, "HSE06-D3(BJ)": 1.71, "rev-vdW-DF2": 1.65, "ωB97M-V": 1.85}]}, {"quantity": "the energy of the whole removal from the bulk crystal, in eV", "methods_and_checks": ["A model of a step in thermal atomic layer etching. Materials and reagents are varied systematically, so this pair needn't be a known or workable etch. Each value is the energy of its equation's right side less the left, so a large positive one is a very unfavourable step. What isn't in square brackets is a gas. Each gas is the one written molecule, though some would condense or form dimers, as those of Al and Ga do strongly. Plane-wave PAW DFT, with no zero-point terms. Learned potentials proposed the structures, r²SCAN+rVV10 converged them, and any other method is a single point on those. RPBE has no dispersion term, so can put a state that dispersion binds, as it does a large adsorbed molecule, far too high. This sort missed our check against the temperatures at which chlorosilanes and TiCl₄ begin to etch fluoride powders, which tests only an order. Over 17 cases, the energy of an atom's whole removal from one flat face in r²SCAN+rVV10 put 28 of 38 like pairs (74%) in the measured order, where the mark was 75% and chance gives 50%. Those cases rest on seven slabs, and no other ligand or sort of surface was tested. With two or more ligands on the atom, one search alone can miss a far lower form. "], "members": [{"member": "HfF₄(-111)", "note": "[Hf's share of the crystal] + 4 Hacac → Hf(acac)₄ + 4 HF. It doesn't depend on the face. Its own record lists a doubt.", "r²SCAN+rVV10": 2.68, "HSE06-D3(BJ)": 2.44, "rev-vdW-DF2": 2.33, "RPBE": 2.37, "ωB97M-V": 2.33}, {"member": "HfF₄(100)", "note": "[Hf's share of the crystal] + 4 Hacac → Hf(acac)₄ + 4 HF. It doesn't depend on the face. Its own record lists a doubt.", "r²SCAN+rVV10": 2.68, "HSE06-D3(BJ)": 2.44, "rev-vdW-DF2": 2.33, "RPBE": 2.37, "ωB97M-V": 2.33}, {"member": "HfF₄(100) with one added HfF₄ unit", "note": "[Hf's share of the crystal] + 4 Hacac → Hf(acac)₄ + 4 HF. It doesn't depend on the face. Its own record lists a doubt.", "r²SCAN+rVV10": 2.68, "HSE06-D3(BJ)": 2.44, "rev-vdW-DF2": 2.33, "RPBE": 2.37, "ωB97M-V": 2.33}, {"member": "SnF₄(001)", "note": "[Sn's share of the crystal] + 4 Hacac → Sn(acac)₄ + 4 HF. It doesn't depend on the face. Its own record lists a doubt.", "r²SCAN+rVV10": 2.36, "HSE06-D3(BJ)": 2.22, "rev-vdW-DF2": 2.06, "RPBE": 2.44, "ωB97M-V": 2.01}, {"member": "β-ZrF₄(-111)", "note": "[Zr's share of the crystal] + 4 Hacac → Zr(acac)₄ + 4 HF. It doesn't depend on the face.", "r²SCAN+rVV10": 2.66, "HSE06-D3(BJ)": 2.46, "rev-vdW-DF2": 2.33, "RPBE": 2.35, "ωB97M-V": 2.35}, {"member": "β-ZrF₄(100)", "note": "[Zr's share of the crystal] + 4 Hacac → Zr(acac)₄ + 4 HF. It doesn't depend on the face. Its own record lists a doubt.", "r²SCAN+rVV10": 2.66, "HSE06-D3(BJ)": 2.46, "rev-vdW-DF2": 2.33, "RPBE": 2.35, "ωB97M-V": 2.35}, {"member": "β-ZrF₄(100) with one added ZrF₄ unit", "note": "[Zr's share of the crystal] + 4 Hacac → Zr(acac)₄ + 4 HF. It doesn't depend on the face. Its own record lists a doubt.", "r²SCAN+rVV10": 2.66, "HSE06-D3(BJ)": 2.46, "rev-vdW-DF2": 2.33, "RPBE": 2.35, "ωB97M-V": 2.35}], "agreement": {"margin": 0.03, "all methods but RPBE": {"on_each_member's_sign": {"agree": 7, "disagree": 0}, "on_each_pair's_order": {"agree": 6, "disagree": 0, "too_close_to_tell": 15}}, "all methods": {"on_each_member's_sign": {"agree": 7, "disagree": 0}, "on_each_pair's_order": {"agree": 0, "disagree": 6, "too_close_to_tell": 15}}, "HSE06-D3(BJ) against r²SCAN+rVV10": {"on_each_member's_sign": {"agree": 7, "disagree": 0}, "on_each_pair's_order": {"agree": 6, "disagree": 0, "too_close_to_tell": 15}, "mean_difference": -0.209, "mean_absolute_difference_as_percent_of_the_mean_size": 7.9, "mean_absolute_difference_in_changes_between_members_as_percent_of_their_mean_size": 41.2}, "rev-vdW-DF2 against r²SCAN+rVV10": {"on_each_member's_sign": {"agree": 7, "disagree": 0}, "on_each_pair's_order": {"agree": 6, "disagree": 0, "too_close_to_tell": 15}, "mean_difference": -0.334, "mean_absolute_difference_as_percent_of_the_mean_size": 12.7, "mean_absolute_difference_in_changes_between_members_as_percent_of_their_mean_size": 20.6}, "ωB97M-V against r²SCAN+rVV10": {"on_each_member's_sign": {"agree": 7, "disagree": 0}, "on_each_pair's_order": {"agree": 6, "disagree": 0, "too_close_to_tell": 15}, "mean_difference": -0.333, "mean_absolute_difference_as_percent_of_the_mean_size": 12.7, "mean_absolute_difference_in_changes_between_members_as_percent_of_their_mean_size": 23.5}, "RPBE against r²SCAN+rVV10": {"on_each_member's_sign": {"agree": 7, "disagree": 0}, "on_each_pair's_order": {"agree": 0, "disagree": 6, "too_close_to_tell": 15}, "mean_difference": -0.254, "mean_absolute_difference_as_percent_of_the_mean_size": 10.6, "mean_absolute_difference_in_changes_between_members_as_percent_of_their_mean_size": 114.7}}}, {"quantity": "the energy to take up the last ligand from another reagent, in eV", "methods_and_checks": ["A model of a step in thermal atomic layer etching. Materials and reagents are varied systematically, so this pair needn't be a known or workable etch. Each value is the energy of its equation's right side less the left, so a large positive one is a very unfavourable step. What isn't in square brackets is a gas. Each gas is the one written molecule, though some would condense or form dimers, as those of Al and Ga do strongly. Plane-wave PAW DFT, with no zero-point terms. Learned potentials proposed the structures, r²SCAN+rVV10 converged them, and any other method is a single point on those. RPBE has no dispersion term, so can put a state that dispersion binds, as it does a large adsorbed molecule, far too high. This sort missed our check against the temperatures at which chlorosilanes and TiCl₄ begin to etch fluoride powders, which tests only an order. Over 17 cases, the energy of an atom's whole removal from one flat face in r²SCAN+rVV10 put 28 of 38 like pairs (74%) in the measured order, where the mark was 75% and chance gives 50%. Those cases rest on seven slabs, and no other ligand or sort of surface was tested. With two or more ligands on the atom, one search alone can miss a far lower form. "], "members": [{"member": "HfF₄(-111)", "note": "[Hf with 3 acac] + Sn(acac)₂ → [Hf with 4 acac] + SnF(acac). With 4 acac, 1 of the surface's own F has gone to a new site, and that state's energy includes this, on which the methods can differ much. By a learned potential, the surface with 4 acac on its Hf atom and 4 F fewer is metastable by about 0.7 eV. This slab ends otherwise than ZrF₄'s of the same face, with two terminal F on the site for one, so their difference isn't the element's. Its own record lists a doubt.", "r²SCAN+rVV10": 0.31, "HSE06-D3(BJ)": 0.46, "rev-vdW-DF2": 0.49, "RPBE": 1.59, "ωB97M-V": 0.2}, {"member": "HfF₄(100)", "note": "[Hf with 3 acac] + Sn(acac)₂ → [Hf with 4 acac] + SnF(acac). With 4 acac, the Hf atom has moved 2.8 Å from its site, and is already partly removed. By a learned potential, the surface with 4 acac on its Hf atom and 4 F fewer is metastable by about 1.5 eV. Its own record lists a doubt.", "r²SCAN+rVV10": 0.68, "HSE06-D3(BJ)": 0.72, "rev-vdW-DF2": 0.48, "RPBE": 0.94, "ωB97M-V": 0.56}, {"member": "HfF₄(100) with one added HfF₄ unit", "note": "[Hf with 3 acac] + Sn(acac)₂ → [Hf with 4 acac] + SnF(acac). It starts from a rebuilt surface, 0.09 eV below the prepared one in r²SCAN+rVV10, in which the Hf atom has 6 F as neighbours. HSE06-D3(BJ), rev-vdW-DF2 and above all RPBE put the prepared surface below the rebuilt one, which shifts their values wherever only one side is rebuilt. With 4 acac, the Hf atom has moved 2.2 Å from its place in the rebuilt surface, and is already partly removed. By a learned potential, the surface with 3 acac on its Hf atom and 3 F fewer is metastable by about 0.3 eV. Its own record lists a doubt.", "r²SCAN+rVV10": 0.23, "HSE06-D3(BJ)": 0.25, "rev-vdW-DF2": 0.24, "ωB97M-V": 0.19}, {"member": "SnF₄(001)", "note": "[Sn with 3 acac] + Sn(acac)₂ → [Sn with 4 acac] + SnF(acac). With 3 acac, the Sn atom has moved 4.6 Å from its site, and is already partly removed. On the surface SnC₂₀H₂₈O₈ is held as a cation, with a Bader charge of +0.8. With 4 acac, the Sn atom has moved 4.7 Å from its site, and is already partly removed. By a learned potential, the surface with 3 acac on its Sn atom and 3 F fewer is metastable by about 0.8 eV. Its own record lists a doubt.", "r²SCAN+rVV10": -0.26, "HSE06-D3(BJ)": -0.13, "rev-vdW-DF2": -0.24, "RPBE": 0.86, "ωB97M-V": -0.35}, {"member": "amorphous HfF₄", "note": "[Hf with 3 acac] + Sn(acac)₂ → [Hf with 4 acac] + SnF(acac). With 3 acac, 2 of the surface's own F have gone to new sites, and that state's energy includes this, on which the methods can differ much. With 4 acac, the Hf atom has moved 3.8 Å from its site, and is already partly removed. By a learned potential, the surface with 3 acac on its Hf atom and 3 F fewer is metastable by about 0.4 eV. Its own record lists a doubt.", "r²SCAN+rVV10": 0.54, "HSE06-D3(BJ)": 0.44, "rev-vdW-DF2": 0.37, "RPBE": 0.4, "ωB97M-V": 0.64}, {"member": "amorphous HfOF₂", "note": "[Hf with 3 acac] + Sn(acac)₂ → [Hf with 4 acac] + SnF(acac). It starts from a rebuilt surface, 0.24 eV below the prepared one in r²SCAN+rVV10, in which the Hf atom has moved 2.1 Å and has 6 F and 1 O as neighbours. With 3 acac, the Hf atom has moved 2.0 Å from its place in the rebuilt surface. With 4 acac, the Hf atom has moved 2.7 Å from its place in the rebuilt surface. By a learned potential, the surface with 4 acac on its Hf atom and 4 F fewer is metastable by about 0.5 eV. Its own record lists a doubt.", "r²SCAN+rVV10": 0.45, "HSE06-D3(BJ)": 0.54, "rev-vdW-DF2": 0.59, "RPBE": 1.95, "ωB97M-V": 0.48}, {"member": "amorphous HfO₂ with 6.7 F per nm²", "note": "[Hf with 3 acac] + Sn(acac)₂ → [Hf with 4 acac] + SnF(acac). It starts from a rebuilt surface, 0.21 eV below the prepared one in r²SCAN+rVV10, in which the Hf atom has 5 F and 1 O as neighbours. An O and an F beside that atom have traded sites. With 3 acac, 1 of the surface's own O has changed site. That state's energy includes this, on which the methods can differ much. With 4 acac, 1 of the surface's own O has changed site. That state's energy includes this, on which the methods can differ much. The whole face can rebuild to a lower form. Its own record lists a doubt.", "r²SCAN+rVV10": 0.52, "HSE06-D3(BJ)": 0.44, "rev-vdW-DF2": 0.61, "RPBE": 1.72, "ωB97M-V": 0.36}, {"member": "amorphous ZrF₄", "note": "No reliable value was found."}, {"member": "fluorinated anatase TiO₂(101), with 10.3 F per nm²", "note": "[Ti with 3 acac] + Sn(acac)₂ → [Ti with 4 acac] + SnF(acac). With 3 acac, 1 of the surface's own O has changed site. That state's energy includes this, on which the methods can differ much. With 3 acac, the Ti atom has moved 2.8 Å from its site, and is already partly removed. With 4 acac, 1 of the surface's own O has changed site. That state's energy includes this, on which the methods can differ much. With 4 acac, the Ti atom has moved 3.0 Å from its site, and is already partly removed. Its own record lists a doubt.", "HSE06-D3(BJ)": 0.47, "rev-vdW-DF2": 0.48, "RPBE": 1.79, "ωB97M-V": 0.34}, {"member": "fluorinated monoclinic HfO₂(-111), with 18.3 F per nm²", "note": "[Hf with 3 acac] + Sn(acac)₂ → [Hf with 4 acac] + SnF(acac). It starts from a rebuilt surface, 1.19 eV below the prepared one in r²SCAN+rVV10, in which the Hf atom has already come out onto the surface, 6.3 Å from its site, and has 6 F as neighbours. An O and an F have also traded sites 8 Å from that atom, which gives 0.2 eV of that gain. With 3 acac, 1 of the surface's own O has changed site. That state's energy includes this, on which the methods can differ much. With 3 acac, the Hf atom has moved 6.4 Å from its place in the rebuilt surface. With 4 acac, 1 of the surface's own O has changed site. That state's energy includes this, on which the methods can differ much. With 4 acac, the Hf atom has moved 6.4 Å from its place in the rebuilt surface. By a learned potential, the surface with 4 acac on its Hf atom and 4 F fewer is metastable by about 0.4 eV. The whole face can rebuild to a lower form. Its own record lists a doubt.", "r²SCAN+rVV10": 0.47, "HSE06-D3(BJ)": 0.48, "rev-vdW-DF2": 0.53, "RPBE": 1.65}, {"member": "fluorinated monoclinic ZrO₂(-111), with 18.0 F per nm²", "note": "[Zr with 3 acac] + Sn(acac)₂ → [Zr with 4 acac] + SnF(acac). It starts from a rebuilt surface, 0.85 eV below the prepared one in r²SCAN+rVV10, in which the Zr atom has already come out onto the surface, 6.4 Å from its site, and has 6 F as neighbours. An O and an F have also traded sites 8 Å from that atom, which gives 0.2 eV of that gain. With 3 acac, 1 of the surface's own O has changed site. That state's energy includes this, on which the methods can differ much. With 3 acac, the Zr atom has moved 6.5 Å from its place in the rebuilt surface. With 4 acac, 1 of the surface's own O has changed site. That state's energy includes this, on which the methods can differ much. With 4 acac, the Zr atom has moved 6.4 Å from its place in the rebuilt surface. By a learned potential, the surface with 4 acac on its Zr atom and 4 F fewer is metastable by about 0.5 eV. The whole face can rebuild to a lower form. Its own record lists a doubt.", "r²SCAN+rVV10": 0.43, "HSE06-D3(BJ)": 0.46, "rev-vdW-DF2": 0.49, "RPBE": 1.58, "ωB97M-V": 0.34}, {"member": "fluorinated rutile SnO₂(110), with 9.3 F per nm²", "note": "[Sn with 3 acac] + Sn(acac)₂ → [Sn with 4 acac] + SnF(acac). With 3 acac, 2 of the surface's own O have changed site. That state's energy includes this, on which the methods can differ much. With 3 acac, the Sn atom has moved 6.3 Å from its site, and is already partly removed. With 4 acac, 2 of the surface's own O have changed site. That state's energy includes this, on which the methods can differ much. With 4 acac, the Sn atom has moved 6.3 Å from its site, and is already partly removed. By a learned potential, the surface with 3 acac on its Sn atom and 3 F fewer is metastable by about 0.4 eV. Its own record lists a doubt.", "r²SCAN+rVV10": 0.65, "rev-vdW-DF2": 0.69}, {"member": "β-ZrF₄(-111)", "note": "[Zr with 3 acac] + Sn(acac)₂ → [Zr with 4 acac] + SnF(acac). With 3 acac, the Zr atom has moved 3.1 Å from its site, and is already partly removed. With 4 acac, the Zr atom has moved 2.6 Å from its site, and is already partly removed. By a learned potential, the surface with 4 acac on its Zr atom and 4 F fewer is metastable by about 0.5 eV.", "r²SCAN+rVV10": 0.23, "rev-vdW-DF2": 0.37, "RPBE": 1.7, "ωB97M-V": 0.14}, {"member": "β-ZrF₄(100)", "note": "[Zr with 3 acac] + Sn(acac)₂ → [Zr with 4 acac] + SnF(acac). With 4 acac, the Zr atom has moved 2.8 Å from its site, and is already partly removed. By a learned potential, the surface with 4 acac on its Zr atom and 4 F fewer is metastable by about 1.0 eV. Its own record lists a doubt.", "HSE06-D3(BJ)": 0.62, "rev-vdW-DF2": 0.37, "RPBE": 0.78, "ωB97M-V": 0.49}, {"member": "β-ZrF₄(100) with one added ZrF₄ unit", "note": "[Zr with 3 acac] + Sn(acac)₂ → [Zr with 4 acac] + SnF(acac). It starts from a rebuilt surface, 0.06 eV below the prepared one in r²SCAN+rVV10, in which the Zr atom has 6 F as neighbours. HSE06-D3(BJ), rev-vdW-DF2 and above all RPBE put the prepared surface below the rebuilt one, which shifts their values wherever only one side is rebuilt. With 4 acac, the Zr atom has moved 2.2 Å from its place in the rebuilt surface, and is already partly removed. By a learned potential, the surface with 3 acac on its Zr atom and 3 F fewer is metastable by about 0.3 eV. Its own record lists a doubt.", "r²SCAN+rVV10": 0.18, "HSE06-D3(BJ)": 0.23, "rev-vdW-DF2": 0.2, "ωB97M-V": 0.18}]}, {"quantity": "the energy of the whole removal from this site by that reagent, in eV", "methods_and_checks": ["A model of a step in thermal atomic layer etching. Materials and reagents are varied systematically, so this pair needn't be a known or workable etch. Each value is the energy of its equation's right side less the left, so a large positive one is a very unfavourable step. What isn't in square brackets is a gas. Each gas is the one written molecule, though some would condense or form dimers, as those of Al and Ga do strongly. Plane-wave PAW DFT, with no zero-point terms. Learned potentials proposed the structures, r²SCAN+rVV10 converged them, and any other method is a single point on those. RPBE has no dispersion term, so can put a state that dispersion binds, as it does a large adsorbed molecule, far too high. This sort missed our check against the temperatures at which chlorosilanes and TiCl₄ begin to etch fluoride powders, which tests only an order. Over 17 cases, the energy of an atom's whole removal from one flat face in r²SCAN+rVV10 put 28 of 38 like pairs (74%) in the measured order, where the mark was 75% and chance gives 50%. Those cases rest on seven slabs, and no other ligand or sort of surface was tested. With two or more ligands on the atom, one search alone can miss a far lower form. "], "members": [{"member": "HfF₄(-111)", "note": "[surface] + 4 Sn(acac)₂ → [vacancy] + Hf(acac)₄ + 4 SnF(acac). This slab ends otherwise than ZrF₄'s of the same face, with two terminal F on the site for one, so their difference isn't the element's. Its own record lists a doubt.", "r²SCAN+rVV10": 2.0, "HSE06-D3(BJ)": 1.94, "rev-vdW-DF2": 1.65, "RPBE": 0.78, "ωB97M-V": 1.92}, {"member": "HfF₄(100)", "note": "[surface] + 4 Sn(acac)₂ → [vacancy] + Hf(acac)₄ + 4 SnF(acac). Its own record lists a doubt.", "r²SCAN+rVV10": 2.69, "HSE06-D3(BJ)": 2.37, "rev-vdW-DF2": 1.99, "RPBE": 0.43, "ωB97M-V": 2.65}, {"member": "HfF₄(100) with one added HfF₄ unit", "note": "[surface] + 4 Sn(acac)₂ → [vacancy] + Hf(acac)₄ + 4 SnF(acac). It starts from a rebuilt surface, 0.09 eV below the prepared one in r²SCAN+rVV10, in which the Hf atom has 6 F as neighbours. HSE06-D3(BJ), rev-vdW-DF2 and above all RPBE put the prepared surface below the rebuilt one, which shifts their values wherever only one side is rebuilt. Its own record lists a doubt.", "r²SCAN+rVV10": 1.25, "ωB97M-V": 1.24}, {"member": "SnF₄(001)", "note": "[surface] + 4 Sn(acac)₂ → [vacancy] + Sn(acac)₄ + 4 SnF(acac). Its own record lists a doubt.", "r²SCAN+rVV10": 3.88, "HSE06-D3(BJ)": 3.61, "rev-vdW-DF2": 2.82, "RPBE": 1.35, "ωB97M-V": 3.76}, {"member": "amorphous HfF₄", "note": "[surface] + 4 Sn(acac)₂ → [vacancy] + Hf(acac)₄ + 4 SnF(acac). Its own record lists a doubt.", "r²SCAN+rVV10": 2.04, "HSE06-D3(BJ)": 1.87}, {"member": "amorphous HfOF₂", "note": "[surface] + 4 Sn(acac)₂ → [vacancy] + Hf(acac)₄ + 4 SnF(acac). It starts from a rebuilt surface, 0.24 eV below the prepared one in r²SCAN+rVV10, in which the Hf atom has moved 2.1 Å and has 6 F and 1 O as neighbours. Its own record lists a doubt.", "r²SCAN+rVV10": 2.23, "HSE06-D3(BJ)": 1.79, "rev-vdW-DF2": 1.55, "ωB97M-V": 2.25}, {"member": "amorphous HfO₂ with 6.7 F per nm²", "note": "[surface] + 4 Sn(acac)₂ → [vacancy] + Hf(acac)₄ + 4 SnF(acac). It starts from a rebuilt surface, 0.21 eV below the prepared one in r²SCAN+rVV10, in which the Hf atom has 5 F and 1 O as neighbours. An O and an F beside that atom have traded sites. Around the vacancy, 1 of the surface's own O has changed site. That state's energy includes this, on which the methods can differ much. The whole face can rebuild to a lower form. Its own record lists a doubt.", "r²SCAN+rVV10": 3.57, "HSE06-D3(BJ)": 3.41, "rev-vdW-DF2": 2.94, "RPBE": 1.59, "ωB97M-V": 3.63}, {"member": "amorphous ZrF₄", "note": "[surface] + 4 Sn(acac)₂ → [vacancy] + Zr(acac)₄ + 4 SnF(acac). Its own record lists a doubt.", "r²SCAN+rVV10": 2.13, "HSE06-D3(BJ)": 1.99, "rev-vdW-DF2": 1.78, "ωB97M-V": 2.12}, {"member": "fluorinated anatase TiO₂(101), with 10.3 F per nm²", "note": "[surface] + 4 Sn(acac)₂ → [vacancy] + Ti(acac)₄ + 4 SnF(acac). Around the vacancy, 1 of the surface's own O has changed site. That state's energy includes this, on which the methods can differ much. Its own record lists a doubt.", "r²SCAN+rVV10": 4.06, "HSE06-D3(BJ)": 4.29, "rev-vdW-DF2": 3.45, "ωB97M-V": 4.29}, {"member": "fluorinated monoclinic HfO₂(-111), with 18.3 F per nm²", "note": "[surface] + 4 Sn(acac)₂ → [vacancy] + Hf(acac)₄ + 4 SnF(acac). It starts from a rebuilt surface, 1.19 eV below the prepared one in r²SCAN+rVV10, in which the Hf atom has already come out onto the surface, 6.3 Å from its site, and has 6 F as neighbours. An O and an F have also traded sites 8 Å from that atom, which gives 0.2 eV of that gain. The whole face can rebuild to a lower form. Its own record lists a doubt.", "r²SCAN+rVV10": 1.82, "HSE06-D3(BJ)": 1.73, "rev-vdW-DF2": 1.49, "RPBE": 0.65, "ωB97M-V": 1.83}, {"member": "fluorinated monoclinic ZrO₂(-111), with 18.0 F per nm²", "note": "[surface] + 4 Sn(acac)₂ → [vacancy] + Zr(acac)₄ + 4 SnF(acac). It starts from a rebuilt surface, 0.85 eV below the prepared one in r²SCAN+rVV10, in which the Zr atom has already come out onto the surface, 6.4 Å from its site, and has 6 F as neighbours. An O and an F have also traded sites 8 Å from that atom, which gives 0.2 eV of that gain. The whole face can rebuild to a lower form. Its own record lists a doubt.", "r²SCAN+rVV10": 1.82, "HSE06-D3(BJ)": 1.72, "rev-vdW-DF2": 1.49, "RPBE": 0.6, "ωB97M-V": 1.85}, {"member": "fluorinated rutile SnO₂(110), with 9.3 F per nm²", "note": "[surface] + 4 Sn(acac)₂ → [vacancy] + Sn(acac)₄ + 4 SnF(acac). Its own record lists a doubt.", "r²SCAN+rVV10": 5.27, "HSE06-D3(BJ)": 5.3, "rev-vdW-DF2": 4.23, "RPBE": 2.55, "ωB97M-V": 5.45}, {"member": "β-ZrF₄(-111)", "note": "[surface] + 4 Sn(acac)₂ → [vacancy] + Zr(acac)₄ + 4 SnF(acac).", "r²SCAN+rVV10": 1.9, "HSE06-D3(BJ)": 1.67, "rev-vdW-DF2": 1.42, "RPBE": 0.23, "ωB97M-V": 1.89}, {"member": "β-ZrF₄(100)", "note": "[surface] + 4 Sn(acac)₂ → [vacancy] + Zr(acac)₄ + 4 SnF(acac). Its own record lists a doubt.", "r²SCAN+rVV10": 2.61, "HSE06-D3(BJ)": 2.36, "rev-vdW-DF2": 1.96, "RPBE": 0.36, "ωB97M-V": 2.63}, {"member": "β-ZrF₄(100) with one added ZrF₄ unit", "note": "[surface] + 4 Sn(acac)₂ → [vacancy] + Zr(acac)₄ + 4 SnF(acac). It starts from a rebuilt surface, 0.06 eV below the prepared one in r²SCAN+rVV10, in which the Zr atom has 6 F as neighbours. HSE06-D3(BJ), rev-vdW-DF2 and above all RPBE put the prepared surface below the rebuilt one, which shifts their values wherever only one side is rebuilt. Its own record lists a doubt.", "r²SCAN+rVV10": 1.26, "rev-vdW-DF2": 0.6, "ωB97M-V": 1.26}]}]}